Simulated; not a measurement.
{"formula": "Mg10Si3O14(OH)4", "space_group": "Pnnm", "property": "the elastic constants, and the bulk, shear and Young's moduli, in a hybrid", "method": {"name": "small strains in a hybrid, starting from the crystal as relaxed in B3LYP", "program": "dft", "run_in": "B3LYP", "as_run": ["The DFT code strained the relaxed crystal in B3LYP. Its stresses are corrected for a coarse k-mesh by runs of r²SCAN."], "in_general": "The crystal is strained slightly along each independent direction, in the hybrid that relaxed it and its own magnetic order. Each cell's atoms are relaxed on a coarse k-mesh, and r²SCAN's change of stress on a fine one corrects for that, except in a magnetic or correlated insulator, or where a strain nearly closes r²SCAN's gap. The moduli are Hill's means at 0 K. The DFT code relaxes the crystal and each strained cell's atoms, and gives the stresses. Our own scripts combine them and fit the constants."}, "notes": ["The DFT code strained the relaxed crystal in B3LYP. Its stresses are corrected for a coarse k-mesh by runs of r²SCAN."], "structure": {"cell": {"a": 5.13, "b": 14.06, "c": 8.766}, "sites": [["Mg", "4e", 0, 0, 0.3419], ["Mg", "4f", 0, 0.5, 0.3214], ["Mg", "4g", 0.3292, 0.1741, 0], ["Mg", "8h", 0.1587, 0.8233, 0.1764], ["H", "8h", 0.0774, 0.1923, 0.3971], ["Si", "2a", 0, 0, 0], ["Si", "4g", 0.0142, 0.3765, 0], ["O", "4g", 0.0074, 0.2591, 0], ["O", "4g", 0.2914, 0.5858, 0], ["O", "4g", 0.3038, 0.9213, 0], ["O", "8h", 0.0175, 0.2478, 0.3414], ["O", "8h", 0.1438, 0.073, 0.1446], ["O", "8h", 0.1677, 0.4135, 0.1559]], "relaxed_in": "B3LYP", "starting_structure": "a published one from the Crystallography Open Database, whose coordinates are uncertain"}, "values": {"bulk_modulus_in_GPa": 145, "shear_modulus_in_GPa": 93, "Young's_modulus_in_GPa": 230}, "notes_on_the_results": {"notes": ["Elastic constants in GPa (atoms relaxed under strains of about 1%, x along a and y in the plane of a and b): C₁₁ = 268, C₁₂ = 62.5, C₁₃ = 94.6, C₂₂ = 303, C₂₃ = 71.0, C₃₃ = 279, C₄₄ = 84.8, C₅₅ = 93.8, C₆₆ = 83.6.", "A polycrystal, by Hill's mean: bulk modulus 145 GPa, shear modulus 93.1 GPa, Young's modulus 230 GPa, Poisson's ratio 0.24.", "Held at B3LYP's lattice and not its own, and with its atoms relaxed, r²SCAN gives a bulk modulus of 141 GPa and a shear modulus of 94.5 GPa."]}, "run_times": {"this_calculation": ["r²SCAN relaxation in a fixed cell for the elastic constants, 7 runs (70 atoms, 30 k-points): from 33 s to 88 s (both of those: 5 steps) on 16 vCPUs, summing to 5.3 min.", "B3LYP relaxation in a fixed cell for the elastic constants, 6 runs (70 atoms, 4 k-points): from 20 s to 51 s (both of those: 3 steps) on 16 vCPUs, summing to 3.4 min.", "r²SCAN single point for the elastic constants, 6 runs (70 atoms, 4 k-points): 9 to 15 s each on 4 vCPUs (AMD EPYC), summing to 65 s.", "r²SCAN single point for the elastic constants, 6 runs (70 atoms, 30 k-points): 9 to 26 s each on 16 vCPUs, summing to 99 s.", "Together these used 2.8 vCPU-hours."]}}